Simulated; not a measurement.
{"formula": "Na3FeO4", "space_group": "P2/c", "property": "band gap", "method": {"name": "HSE06, without phonons or spin–orbit coupling", "program": "dft", "known_error": "In our tests on 44 magnetic insulators of 3d metals, HSE06 missed the measured gap, mostly an edge of absorption, by 0.7 eV on average, and was usually too wide."}, "notes": ["Whether the gap is direct is judged in the zone of the magnetic cell, which is twice as large as the crystal's primitive cell and folds its bands.", "The remaining notes are on the crystal's structure and ground state.", "r²SCAN+U can choose the wrong magnetic order, or give one to a crystal that really has none."], "caution": "The crystal's structure or ground state is in some doubt; see the notes after the results.", "values": {"band_gap_eV": 2.45, "gap_type": "indirect", "least_direct_gap_eV": 2.52, "sizes_of_the_largest_moments_within_atomic_spheres_μB": {"Fe": 2.69}}, "structure": {"cell": {"a": 5.653, "b": 6.368, "c": 5.187, "beta": 109.76}, "sites": [["Na", "2e", 0, 0.1168, 0.25], ["Na", "2e", 0, 0.6272, 0.25], ["Na", "2f", 0.5, 0.3817, 0.25], ["Fe", "2f", 0.5, 0.8735, 0.25], ["O", "4g", 0.284, 0.321, 0.5506], ["O", "4g", 0.3124, 0.097, 0.9915]], "relaxed_in": "r²SCAN+U (U = 2.5 eV on Fe)", "starting_structure": "a calculated one from the Materials Project"}, "ground_state": {"method": "r²SCAN+U", "program": "dft", "energy_above_hull_meV_per_atom": 21, "band_gap_eV": 1.41, "magnetic_order": "antiferromagnetic"}, "notes_on_the_results": {"notes": ["The remaining notes are on the crystal's structure and ground state.", "Another structure of this formula, one from the Materials Project in space group C2/m, lies 9 meV per atom below the crystal."]}, "run_times": {"this_property": ["HSE06 single point with band energies (32 atoms, 24 k-points, bands at 5 k-points, spin-polarised): 64 s on 16 vCPUs (Intel Xeon)."]}}